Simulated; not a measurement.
{"formula": "Rb4SnSiSe6", "space_group": "P1", "property": "band gap", "method": {"name": "HSE06, without phonons or spin–orbit coupling, but for the values that name the coupling", "program": "dft", "known_error": "In our tests on 150 semiconductors to which it gave 1 to 4 eV, HSE06 missed the measured gap by 0.3 eV on average, and was up to about 1 eV too narrow in ionic ones."}, "notes": ["The change that spin–orbit coupling makes to the gap is from HSE06 made self-consistent with it."], "values": {"band_gap_eV": 2.79, "gap_type": "direct", "valence_top_at": "Γ", "conduction_bottom_at": "Γ", "least_direct_gap_eV": 2.79, "band_gap_with_spin_orbit_eV": 2.77, "gap_type_with_spin_orbit": "indirect, but nearly direct", "least_direct_gap_with_spin_orbit_eV": 2.78}, "structure": {"cell": {"a": 7.11, "b": 7.703, "c": 8.907, "alpha": 73.39, "beta": 70.14, "gamma": 65.38}, "sites": [["Rb", "1a", 0, 0, 0], ["Rb", "1a", 0.1776, 0.3966, 0.2581], ["Rb", "1a", 0.4266, 0.7525, 0.4467], ["Rb", "1a", 0.7414, 0.6563, 0.8164], ["Sn", "1a", 0.7145, 0.1483, 0.4442], ["Si", "1a", 0.4498, 0.2631, 0.8177], ["Se", "1a", 0.257, 0.5683, 0.8531], ["Se", "1a", 0.3382, 0.1781, 0.6342], ["Se", "1a", 0.4657, 0.0328, 0.0365], ["Se", "1a", 0.701, 0.4028, 0.2023], ["Se", "1a", 0.796, 0.2497, 0.6629], ["Se", "1a", 0.9242, 0.8082, 0.4091]], "relaxed_in": "r²SCAN+rVV10", "starting_structure": "a calculated one from the Open Quantum Materials Database"}, "ground_state": {"method": "r²SCAN+rVV10", "program": "dft", "energy_above_hull_meV_per_atom": 5, "band_gap_eV": 2.19, "band_gap_with_spin_orbit_eV": 2.17, "magnetic_order": "none"}, "run_times": {"this_property": ["HSE06 single point with band energies (12 atoms, 36 k-points, bands at 7 k-points): 33 s on 32 vCPUs (Intel Xeon).", "HSE06 single point with band energies (12 atoms, 12 k-points, bands at 1 k-point): 34 s on 16 vCPUs (Intel Xeon).", "HSE06+SOC single point with band energies (12 atoms, 12 k-points, bands at 1 k-point): 74 s on 32 vCPUs (Intel Xeon).", "Together these used 66 vCPU-minutes."]}}